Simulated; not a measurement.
{"formula": "Ca4Al6WO16", "space_group": "I-43m", "property": "phonon spectrum", "method": {"name": "harmonic phonons by finite displacements in r²SCAN", "program": "Our DFT code for the forces and phonopy 4.13 for the interpolation, with our own scripts for the force constants and sums", "known_error": "In our tests of r²SCAN, 11 of 136 crystals with a measured structure had an imaginary mode, and in 7 crystals whose lowest mode was at 20i to 73i cm⁻¹, VASP's lay within 9 cm⁻¹ of it."}, "notes": ["The force constants are from frozen waves at 3 distinct wavevectors, on a superlattice that is at least 16 Å across.", "The LO–TO splitting is from Born charges and ε∞ found by perturbation theory in our DFT code with r²SCAN.", "The zone's boundary is listed only where a wave doubles the cell.", "The dispersion's lines are in the reciprocal axes of the conventional cell, and run from Γ up to the wave that doubles the primitive cell. A point with * is interpolated, which is least sure for the lowest branches, and can make a real mode imaginary. At ζ = 0 the longitudinal modes have their shift for that direction.", "A negative frequency is an imaginary one.", "The values leave out spin–orbit coupling.", "The remaining notes are on the crystal's structure and ground state.", "A real form can lie above another if it is made at high pressure or temperature. DFT can also misrank two forms, as r²SCAN puts rutile above anatase, and hcp Co above bcc.", "In a wide-gap oxide of Ti, V, Nb, Ta, Mo or W, the gap in r²SCAN is typically 0 to 15% below the measured edge of absorption, by our tests."], "caution": "Some of these results are doubtful; see the notes after them.", "structure": {"cell": {"a": 9.362}, "sites": [["Ca", "8c", 0.2501, 0.2501, 0.2501], ["Al", "12d", 0.25, 0.5, 0], ["W", "2a", 0, 0, 0], ["O", "8c", 0.3906, 0.3906, 0.3906], ["O", "24g", 0.1542, 0.1542, 0.458]], "relaxed_in": "r²SCAN", "starting_structure": "a calculated one from the Open Quantum Materials Database"}, "values": {"has_imaginary_modes": true, "most_imaginary_frequency_cm-1": -71, "most_imaginary_at": "Γ", "highest_frequency_cm-1": 995, "optical_frequencies_at_gamma_cm-1": [-71, -71, -71, 18, 18, 18, 67, 67, 67, 110, 110, 110, 135, 180, 185, 189, 189, 189, 191, 191, 203, 203, 203, 245, 245, 245, 278, 278, 288, 288, 288, 294, 294, 294, 310, 310, 311, 311, 311, 384, 384, 384, 400, 400, 400, 414, 414, 414, 443, 466, 466, 501, 501, 520, 520, 520, 627, 627, 627, 677, 677, 677, 835, 871, 871, 871, 877, 877, 877, 899, 899, 899, 922, 922, 947, 947, 947, 993], "frequencies_at_zone_boundary_cm-1": {"N": [-60, -54, -22, 10, 46, 46, 46, 59, 61, 93, 115, 121, 126, 136, 159, 160, 173, 178, 179, 180, 186, 187, 192, 210, 211, 212, 230, 233, 250, 269, 277, 278, 283, 291, 296, 298, 302, 305, 322, 326, 329, 330, 331, 341, 364, 374, 385, 392, 411, 426, 427, 459, 464, 476, 477, 489, 552, 570, 587, 607, 610, 617, 660, 684, 694, 851, 857, 870, 873, 875, 880, 898, 899, 900, 914, 929, 942, 954, 957, 960, 994], "H": [-19, -19, -19, 38, 38, 38, 104, 104, 106, 106, 106, 155, 155, 155, 166, 166, 166, 173, 173, 173, 205, 205, 205, 214, 218, 218, 218, 252, 252, 266, 266, 266, 274, 274, 274, 301, 301, 301, 312, 312, 336, 336, 356, 360, 360, 360, 362, 362, 362, 421, 421, 421, 462, 462, 506, 577, 577, 577, 584, 603, 603, 603, 668, 668, 668, 869, 869, 869, 878, 878, 878, 899, 899, 899, 899, 922, 922, 965, 965, 965, 995]}, "dispersion_cm-1": {"(ζ, 0, 0)": {"ζ = 0": [-71, -71, -71, 0, 0, 0, 18, 18, 18, 67, 67, 68, 110, 110, 123, 135, 180, 185, 189, 189, 191, 191, 202, 203, 203, 203, 245, 245, 261, 278, 278, 288, 288, 288, 294, 294, 294, 310, 310, 311, 311, 312, 384, 384, 400, 400, 400, 400, 414, 414, 443, 450, 466, 466, 501, 501, 520, 520, 520, 627, 627, 643, 677, 677, 679, 835, 871, 871, 875, 877, 877, 899, 899, 899, 923, 923, 947, 947, 947, 967, 993], "ζ = 1/2*": [-51, -51, -26, 37, 37, 51, 53, 74, 74, 97, 97, 99, 131, 146, 146, 150, 156, 182, 182, 183, 185, 191, 199, 199, 212, 229, 234, 234, 236, 273, 273, 274, 288, 299, 299, 299, 303, 308, 315, 315, 316, 329, 344, 344, 377, 388, 393, 393, 401, 419, 419, 434, 456, 464, 488, 539, 550, 550, 577, 615, 615, 625, 673, 673, 675, 847, 870, 870, 874, 878, 878, 899, 899, 899, 910, 925, 940, 955, 955, 964, 994], "ζ = 1": [-19, -19, -19, 38, 38, 38, 104, 104, 106, 106, 106, 155, 155, 155, 166, 166, 166, 173, 173, 173, 205, 205, 205, 214, 218, 218, 218, 252, 252, 266, 266, 266, 274, 274, 274, 301, 301, 301, 312, 312, 336, 336, 356, 360, 360, 360, 362, 362, 362, 421, 421, 421, 462, 462, 506, 577, 577, 577, 584, 603, 603, 603, 668, 668, 668, 869, 869, 869, 878, 878, 878, 899, 899, 899, 899, 922, 922, 965, 965, 965, 995]}, "(ζ, ζ, 0)": {"ζ = 0": [-71, -71, -71, 0, 0, 0, 18, 18, 18, 67, 67, 68, 110, 110, 123, 135, 180, 185, 189, 189, 191, 191, 202, 203, 203, 203, 245, 245, 261, 278, 278, 288, 288, 288, 294, 294, 294, 310, 310, 311, 311, 312, 384, 384, 400, 400, 400, 400, 414, 414, 443, 450, 466, 466, 501, 501, 520, 520, 520, 627, 627, 643, 677, 677, 679, 835, 871, 871, 875, 877, 877, 899, 899, 899, 923, 923, 947, 947, 947, 967, 993], "ζ = 1/4*": [-68, -56, -29, 16, 25, 36, 39, 46, 55, 65, 72, 110, 119, 126, 137, 155, 163, 178, 179, 183, 187, 190, 196, 199, 209, 228, 231, 239, 251, 270, 278, 286, 286, 293, 298, 299, 302, 306, 312, 316, 318, 318, 354, 361, 382, 389, 394, 403, 413, 419, 432, 454, 470, 473, 477, 492, 536, 546, 559, 619, 621, 630, 669, 680, 688, 841, 866, 870, 875, 875, 878, 899, 899, 900, 918, 925, 945, 950, 951, 964, 993], "ζ = 1/2": [-60, -54, -22, 10, 46, 46, 46, 59, 61, 93, 115, 121, 126, 136, 159, 160, 173, 178, 179, 180, 186, 187, 192, 210, 211, 212, 230, 233, 250, 269, 277, 278, 283, 291, 296, 298, 302, 305, 322, 326, 329, 330, 331, 341, 364, 374, 385, 392, 411, 426, 427, 459, 464, 476, 477, 489, 552, 570, 587, 607, 610, 617, 660, 684, 694, 851, 857, 870, 873, 875, 880, 898, 899, 900, 914, 929, 942, 954, 957, 960, 994]}, "(ζ, ζ, ζ)": {"ζ = 0": [-71, -71, -71, 0, 0, 0, 18, 18, 18, 67, 67, 68, 110, 110, 123, 135, 180, 185, 189, 189, 191, 191, 202, 203, 203, 203, 245, 245, 261, 278, 278, 288, 288, 288, 294, 294, 294, 310, 310, 311, 311, 312, 384, 384, 400, 400, 400, 400, 414, 414, 443, 450, 466, 466, 501, 501, 520, 520, 520, 627, 627, 643, 677, 677, 679, 835, 871, 871, 875, 877, 877, 899, 899, 899, 923, 923, 947, 947, 947, 967, 993], "ζ = 1/2*": [-23, -23, -23, 42, 42, 42, 46, 46, 111, 111, 111, 126, 126, 126, 144, 144, 152, 152, 152, 163, 191, 191, 191, 222, 222, 222, 226, 258, 258, 258, 270, 270, 305, 305, 306, 306, 306, 309, 309, 309, 312, 344, 348, 348, 348, 371, 371, 371, 423, 423, 454, 454, 454, 479, 479, 479, 569, 569, 569, 613, 613, 613, 658, 658, 727, 857, 857, 857, 875, 875, 875, 897, 901, 901, 929, 929, 929, 956, 956, 956, 995], "ζ = 1": [-19, -19, -19, 38, 38, 38, 104, 104, 106, 106, 106, 155, 155, 155, 166, 166, 166, 173, 173, 173, 205, 205, 205, 214, 218, 218, 218, 252, 252, 266, 266, 266, 274, 274, 274, 301, 301, 301, 312, 312, 336, 336, 356, 360, 360, 360, 362, 362, 362, 421, 421, 421, 462, 462, 506, 577, 577, 577, 584, 603, 603, 603, 668, 668, 668, 869, 869, 869, 878, 878, 878, 899, 899, 899, 899, 922, 922, 965, 965, 965, 995]}}, "density_of_states": {"bin_width_cm-1": 50, "percent_of_modes": [5, 4, 6, 11, 7, 9, 10, 5, 4, 5, 1, 3, 4, 3, 0, 0, 1, 10, 4, 5], "percent_imaginary": 3.7}, "mean_frequency_cm-1": null, "zero_point_energy_meV_per_atom": null, "vibrational_entropy_J_per_K_mol_atoms": null, "isochoric_heat_capacity_J_per_K_mol_atoms": null}, "ground_state": {"method": "r²SCAN", "program": "our DFT code", "energy_above_hull_meV_per_atom": 53, "magnetic_order": "none"}, "notes_on_the_results": {"notes": ["There are imaginary modes at 3 of the 3 wavevectors that were calculated. The lowest calculated mode is 71i cm⁻¹ at Γ. It has 62% of its kinetic energy on O, 25% on Ca and 12% on Al. O moves furthest. So the crystal would distort at 0 K, unless zero-point motion prevents it. Heat can make such a structure stable, which harmonic phonons can't show.", "The optical frequencies at Γ are without the shift of the longitudinal modes, which takes none above the highest.", "The sums over the modes don't count as values, since they need every mode to be real. With every imaginary mode, which is 3.7% of all, taken as a real one of the same size, the sums over the zone give a mean frequency of 417 cm⁻¹, a zero-point energy of 77.5 meV per atom, and at 298 K an entropy of 20.7 and a heat capacity of 17.6 J/(K·mol of atoms). The lowest gap in the spectrum runs from 643 to 658 cm⁻¹.", "The remaining notes are on the crystal's structure and ground state.", "Another structure of this formula, one from the Materials Project in space group I-4, lies 17 meV per atom below the crystal."]}, "run_times": {"this_property": ["Our DFT code, r²SCAN single point (27 atoms, 32 k-points): 20 s on 4 vCPUs (Intel Xeon).", "Our DFT code, r²SCAN single point, 39 runs: from 10 s (27 atoms, 32 k-points) to 52 s (54 atoms, 16 k-points) on 16 vCPUs, summing to 17 min.", "Our DFT code, r²SCAN DFPT permittivity and Born charges with their ground state (27 atoms, 3×3×3 k-mesh, further k-points of its own for the field's response): 22 s on 16 vCPUs (Intel Xeon).", "phonopy, phonon spectrum and thermal properties from given force constants (27 atoms): 3 s on 4 vCPUs (AMD EPYC).", "phonopy, phonon density of states from given force constants (27 atoms): 2 s on 4 vCPUs (AMD EPYC).", "phonopy, phonon dispersion from given force constants (27 atoms): 2 s on 4 vCPUs (AMD EPYC).", "Together these used 4.7 vCPU-hours."]}}